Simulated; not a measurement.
{"formula": "GeO2", "space_group": "P3_121", "property": "phonon-limited carrier mobility", "of": {"carriers": "electrons"}, "method": {"name": "Iterated Boltzmann equation with all phonons and electron–phonon matrix elements in PBEsol at the structure given, dipoles and quadrupoles included, on bands that our own script fitted to HSE06's, without spin–orbit coupling", "program": "ABINIT 10.8.3, and our DFT code for HSE06's bands", "known_error": "It leaves out defects, dopants, polarons and two-phonon scattering, and in our tests ten mobilities of crystals without oxygen came out 0.7 to 3.2 times those measured, and those of KTaO₃'s and anatase's electrons, which lie in bands of d states, five and eight times."}, "notes": ["The conductivity mass is the harmonic mean over three axes.", "Values without an axis are means over directions.", "The acoustic phonons' share is that of the resistivity's mean over directions, on the coarser mesh of wavevectors.", "The remaining notes are on the crystal's structure and ground state.", "A real form can lie above another if it is made at high pressure or temperature. DFT can also misrank two forms, as r²SCAN puts rutile above anatase, and hcp Co above bcc.", "The gap in r²SCAN is typically 20 to 30% too narrow, by our tests."], "caution": "Some of these results are doubtful; see the notes after them.", "structure": {"cell": {"a": 4.988, "c": 5.675}, "sites": [["Ge", "3a", 0.451, 0, "1/3"], ["O", "6c", 0.093, 0.6968, 0.4232]], "relaxed_in": "r²SCAN", "starting_structure": "a measured one from the Crystallography Open Database"}, "values": {"drift_mobility_300K_cm2_per_V_s": 97, "drift_mobility_by_axis_300K_cm2_per_V_s": {"a": 91, "c": 110}, "weighted_mobility_300K_cm2_per_V_s": 26, "diffusion_coefficient_300K_cm2_per_s": 2.5, "momentum_relaxation_time_300K_fs": 23, "acoustic_branches_share_of_resistance_to_nearest_5_percent": 5, "conductivity_mass_300K_in_electron_masses": 0.42, "conductivity_mass_by_axis_300K_in_electron_masses": {"a": 0.44, "c": 0.4}, "density_of_states_mass_of_all_valleys_300K_in_electron_masses": 0.42, "effective_density_of_states_300K_1e19_per_cm3": 0.68, "modelled_seebeck_coefficient_at_1e18_per_cm3_300K_microvolt_per_K": -340, "modelled_highest_power_factor_300K_microwatt_per_cm_K2": 3.0, "electronic_permittivity": 2.8, "static_permittivity": 6.0, "highest_phonon_energy_meV": 118}, "ground_state": {"method": "r²SCAN", "program": "our DFT code", "energy_above_hull_meV_per_atom": 58, "magnetic_order": "none"}, "notes_on_the_results": {"notes": ["The electrons lie in one valley at Γ.", "The permittivities are PBEsol's, with its gap widened by 1.96 eV, as much as HSE06 widens it between PBEsol's edges. 1/ε∞ − 1/ε₀, together with the polar phonons' energy, sets how strongly those of long wavelength scatter. At shorter wavelengths the scattering keeps more of PBEsol's own screening.", "The Seebeck coefficient and the power factor are from a model with these carriers alone, in which the conductivity is a power of the energy, fitted to the Boltzmann equation's solution. The power factor is the highest within the doping that the model covers, at about 8 × 10¹⁸ per cm³. The model leaves out scattering by dopants, screening by their carriers, and phonon drag. In our tests on 19 samples of seven crystals, within the doping that it covers, it gave 0.3 to 1.4 times the measured Seebeck coefficients, and typically 0.8 times. It gave 1.2 to 6 times four measured power factors. Whether a crystal with so wide a gap can be doped that far isn't calculated. With a third as many wavevectors the power factor is 9% higher.", "With PBEsol's own bands (conductivity mass 0.43 mₑ) and electronic permittivity (3.2), the mobility would be about the same. With a third as many wavevectors for the carriers, the mobility is 12% higher, so a finer mesh would probably lower it further. That is for the mean. The coarser mesh gives 97 in the basal plane and 130 along c.", "The remaining notes are on the crystal's structure and ground state.", "The crystal lies 58 meV per atom above another structure of this formula, one from the Materials Project in space group P4_2/mnm."]}, "run_times": {"this_property": ["ABINIT, PBEsol search for band valleys with its ground state (9 atoms): 6.1 min on 32 vCPUs (AMD EPYC).", "ABINIT, PBEsol DFPT electron–phonon coupling with its ground state and iterative Boltzmann mobilities (9 atoms, 48-point q-mesh, k-meshes up to 48×48×40 near the band edge): 2.3 h on 60 vCPUs (AMD EPYC)."]}}